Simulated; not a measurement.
{"formula": "RbGaP4O12", "space_group": "C2/m", "property": "refractive index and optical absorption", "method": {"name": "r²SCAN by independent particles, moved to HSE06's gap, without excitons, local fields, phonons or spin–orbit coupling", "program": "dft", "known_error": "In our tests on 54 crystals with direct gaps over 1.2 eV, it missed the refractive index measured below the gap by 3% on average, while Abbe numbers were about a quarter too high, and absorption near the edge was often only half the measured."}, "notes": ["The onsets share the error of HSE06's gap. In our tests on 19 crystals other than halides to which it gave over 6 eV, HSE06 missed the measured gap, mostly an edge of absorption, by 0.65 eV on average, and was usually too narrow.", "The remaining notes are on the crystal's structure and ground state.", "The gap in r²SCAN is typically 20 to 30% too narrow, by our tests."], "values": {"refractive_index_at_long_wavelengths": 1.53, "electronic_permittivity": 2.34, "refractive_index_at_589_nm": 1.54, "refractive_index_at_589_nm_by_polarisation": {"at 38° from a": 1.53, "along b": 1.54, "at 26° from c": 1.55}, "birefringence_at_long_wavelengths": 0.015, "birefringence_at_589_nm": 0.016, "abbe_number": 82, "onset_of_direct_absorption_at_1_per_μm_eV": 7.64, "onset_above_band_gap_eV": 0.77, "onset_of_direct_absorption_at_10_per_μm_eV": 8.78, "direct_absorption_at_589_nm_per_μm": 0, "efficiency_of_an_ideal_solar_cell_0.5_μm_thick_by_direct_absorption_percent": 0.0}, "structure": {"cell": {"a": 16.925, "b": 12.461, "c": 5.151, "beta": 102.06}, "sites": [["Rb", "4i", 0.0961, 0, 0.7608], ["Ga", "4e", 0.25, 0.25, 0], ["P", "8j", 0.0787, 0.2288, 0.1591], ["P", "8j", 0.1936, 0.3808, 0.4678], ["O", "4g", 0, 0.2903, 0], ["O", "4i", 0.3354, 0, 0.6099], ["O", "8j", 0.0576, 0.1292, 0.281], ["O", "8j", 0.1109, 0.3191, 0.38], ["O", "8j", 0.1371, 0.2224, 0.9747], ["O", "8j", 0.2218, 0.3747, 0.7618], ["O", "8j", 0.2467, 0.1528, 0.6948]], "relaxed_in": "r²SCAN", "starting_structure": "a guess, made by putting other elements into another crystal's structure, and relaxing or resizing it with learned potentials"}, "ground_state": {"method": "r²SCAN", "program": "dft", "energy_above_hull_meV_per_atom": 0, "magnetic_order": "none"}, "notes_on_the_results": {"notes": ["Every transition is moved up by 1.16 eV, which makes the least direct gap 6.87 eV, as in HSE06. That is also its band gap.", "The transition across r²SCAN's least direct gap, at Γ, is forbidden or nearly so: its Kane energy 2|p|²/m is under 0.01 eV. The first transition at that point whose mean Kane energy is 1 eV or more lies 1.69 eV higher.", "Direct absorption that is under 1 per μm, but can still matter in a thick piece, begins at the least direct gap of 6.87 eV.", "Some polarisation reaches 1 per μm at 7.42 eV, and at 7.86 eV all of them do, a spread of 0.44 eV. The first polarisation lies at 5° from c and the last at 30° from a, 77° apart.", "Up to 14 eV, the mean ε₂, smoothed by 0.1 eV, has a peak of 2.9 at 11.7 eV."]}, "run_times": {"this_property": ["HSE06 single point with band energies (36 atoms, 12 k-points, bands at 4 k-points): 73 s on 16 vCPUs (Intel Xeon).", "r²SCAN single point with independent-particle optics (36 atoms, 36 k-points, 233 bands, k·p interpolation between the k-points): 62 s on 16 vCPUs (Intel Xeon).", "r²SCAN single point with independent-particle optics (36 atoms, 36 k-points, 1 k-point for the optics, 76 empty bands): 22 s on 16 vCPUs (Intel Xeon).", "Together these used 42 vCPU-minutes."]}}